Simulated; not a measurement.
{"formula": "BaAl2Te2Se2", "space_group": "Cccm", "property": "infrared spectrum", "method": {"name": "r²SCAN+rVV10, from the harmonic vibrations at Γ and the Born charges, with the response to a field in r²SCAN", "program": "dft", "known_error": "In our tests of r²SCAN on 200 measured infrared and Raman lines of 41 crystals, half of the frequencies were within 1.6% and nine in ten within 7%, soft ones worst, but no intensity was compared with a measurement."}, "notes": ["By symmetry, the optical modes are 5Ag + 6B1g + 5B2g + 5B3g, seen in Raman spectra alone; 3B1u + 6B2u + 6B3u, seen in infrared spectra alone; and 3Au, seen in neither.", "Only a few kinds of bond are examined in naming a mode's motion, so it may also stretch others.", "The lines are at their harmonic, transverse frequencies. Stability away from Γ wasn't calculated. Intensities are areas, averaged over directions and for a mole of the formula as it's written. A relative one has the largest as 100, and is null where symmetry forbids the line. Brackets give the direction of the field that is absorbed. Only the main shares of the kinetic energy are given.", "The values leave out spin–orbit coupling.", "The remaining notes are on the crystal's structure and ground state.", "The gap in r²SCAN+rVV10 is typically 20 to 30% too narrow, by our tests."], "caution": "Some of these results are doubtful; see the notes after them.", "values": {"infrared_active_lines": 15, "strongest_line_cm-1": 302, "its_intensity_km_per_mol": 511, "total_intensity_km_per_mol": 1925, "highest_polar_longitudinal_frequency_cm-1": 381, "lines": [{"frequency_cm-1": 26, "symmetry": "B3g", "relative_intensity": null, "raman_active": true, "kinetic_energy": "Ba 64%, Te 30%"}, {"frequency_cm-1": 34, "symmetry": "B3u (∥ a)", "relative_intensity": 0, "raman_active": false, "kinetic_energy": "Te 63%, Se 22%"}, {"frequency_cm-1": 41, "symmetry": "B2u (∥ b)", "relative_intensity": 0, "raman_active": false, "kinetic_energy": "Te 57%, Se 29%"}, {"frequency_cm-1": 49, "symmetry": "B2g", "relative_intensity": null, "raman_active": true, "kinetic_energy": "Ba 77%, Se 16%"}, {"frequency_cm-1": 63, "symmetry": "Au", "relative_intensity": null, "raman_active": false, "kinetic_energy": "Se 59%, Te 22%, Al 19%"}, {"frequency_cm-1": 66, "symmetry": "B3u (∥ a)", "relative_intensity": 4, "raman_active": false, "kinetic_energy": "Ba 68%, Se 20%"}, {"frequency_cm-1": 70, "symmetry": "B2u (∥ b)", "relative_intensity": 10, "raman_active": false, "kinetic_energy": "Ba 69%, Te 23%"}, {"frequency_cm-1": 72, "symmetry": "B2g", "relative_intensity": null, "raman_active": true, "kinetic_energy": "Te 59%, Se 40%"}, {"frequency_cm-1": 78, "symmetry": "B3g", "relative_intensity": null, "raman_active": true, "kinetic_energy": "Se 86%"}, {"frequency_cm-1": 85, "symmetry": "B1u (∥ c)", "relative_intensity": 4, "raman_active": false, "kinetic_energy": "Se 51%, Ba 25%"}, {"frequency_cm-1": 88, "symmetry": "B1g", "relative_intensity": null, "raman_active": true, "kinetic_energy": "Te 69%, Ba 22%"}, {"frequency_cm-1": 93, "symmetry": "B3g", "relative_intensity": null, "raman_active": true, "kinetic_energy": "Te 62%, Ba 28%"}, {"frequency_cm-1": 94, "symmetry": "B2g", "relative_intensity": null, "raman_active": true, "kinetic_energy": "Se 50%, Te 27%, Ba 15%"}, {"frequency_cm-1": 96, "symmetry": "Ag", "relative_intensity": null, "raman_active": true, "kinetic_energy": "Te 87%"}, {"frequency_cm-1": 98, "symmetry": "Au", "relative_intensity": null, "raman_active": false, "kinetic_energy": "Te 77%, Se 20%"}, {"frequency_cm-1": 104, "symmetry": "B3g", "relative_intensity": null, "raman_active": true, "kinetic_energy": "Se 84%"}, {"frequency_cm-1": 110, "symmetry": "B2u (∥ b)", "relative_intensity": 8, "raman_active": false, "kinetic_energy": "Se 71%, Te 23%"}, {"frequency_cm-1": 111, "symmetry": "B3u (∥ a)", "relative_intensity": 2, "raman_active": false, "kinetic_energy": "Se 66%, Te 28%"}, {"frequency_cm-1": 111, "symmetry": "B2g", "relative_intensity": null, "raman_active": true, "kinetic_energy": "Se 75%"}, {"frequency_cm-1": 114, "symmetry": "B1g", "relative_intensity": null, "raman_active": true, "kinetic_energy": "Ba 60%, Te 35%"}, {"frequency_cm-1": 123, "symmetry": "B1u (∥ c)", "relative_intensity": 16, "raman_active": false, "kinetic_energy": "Ba 52%, Te 45%"}, {"frequency_cm-1": 135, "symmetry": "Ag", "relative_intensity": null, "raman_active": true, "kinetic_energy": "Te 86%"}, {"frequency_cm-1": 139, "symmetry": "B1g", "relative_intensity": null, "raman_active": true, "kinetic_energy": "Te 68%, Ba 17%"}, {"frequency_cm-1": 150, "symmetry": "B3u (∥ a)", "relative_intensity": 0, "raman_active": false, "kinetic_energy": "Se 55%, Te 43%"}, {"frequency_cm-1": 154, "symmetry": "B2u (∥ b)", "relative_intensity": 1, "raman_active": false, "kinetic_energy": "Se 58%, Te 39%"}, {"frequency_cm-1": 190, "symmetry": "B1g", "relative_intensity": null, "raman_active": true, "kinetic_energy": "Se 83%"}, {"frequency_cm-1": 191, "symmetry": "Ag", "relative_intensity": null, "raman_active": true, "kinetic_energy": "Se 85%"}, {"frequency_cm-1": 263, "symmetry": "Ag", "relative_intensity": null, "raman_active": true, "kinetic_energy": "Al 86%"}, {"frequency_cm-1": 263, "symmetry": "B1g", "relative_intensity": null, "raman_active": true, "kinetic_energy": "Al 85%"}, {"frequency_cm-1": 292, "symmetry": "B3g", "relative_intensity": null, "raman_active": true, "kinetic_energy": "Al 82%, Se 18%", "motion": "stretches Al–Se"}, {"frequency_cm-1": 293, "symmetry": "B2g", "relative_intensity": null, "raman_active": true, "kinetic_energy": "Al 81%, Se 19%", "motion": "stretches Al–Se"}, {"frequency_cm-1": 301, "symmetry": "B2u (∥ b)", "relative_intensity": 40, "raman_active": false, "kinetic_energy": "Al 86%"}, {"frequency_cm-1": 302, "symmetry": "B3u (∥ a)", "relative_intensity": 100, "raman_active": false, "kinetic_energy": "Al 86%"}, {"frequency_cm-1": 327, "symmetry": "B2u (∥ b)", "relative_intensity": 41, "raman_active": false, "kinetic_energy": "Al 87%"}, {"frequency_cm-1": 328, "symmetry": "B3u (∥ a)", "relative_intensity": 97, "raman_active": false, "kinetic_energy": "Al 88%"}, {"frequency_cm-1": 364, "symmetry": "B1u (∥ c)", "relative_intensity": 51, "raman_active": false, "kinetic_energy": "Al 79%, Se 21%", "motion": "stretches Al–Se"}, {"frequency_cm-1": 383, "symmetry": "Au", "relative_intensity": null, "raman_active": false, "kinetic_energy": "Al 79%, Se 21%", "motion": "stretches Al–Se"}, {"frequency_cm-1": 397, "symmetry": "Ag", "relative_intensity": null, "raman_active": true, "kinetic_energy": "Al 91%", "motion": "stretches Al–Se"}, {"frequency_cm-1": 404, "symmetry": "B1g", "relative_intensity": null, "raman_active": true, "kinetic_energy": "Al 91%", "motion": "stretches Al–Se"}]}, "structure": {"cell": {"a": 6.497, "b": 11.754, "c": 11.789}, "sites": [["Ba", "4a", 0, 0, 0.25], ["Al", "8l", 0.0164, 0.2536, 0], ["Te", "8l", 0.2481, 0.9182, 0], ["Se", "8k", 0.25, 0.25, 0.1581]], "relaxed_in": "r²SCAN+rVV10", "starting_structure": "a calculated one, made by putting other elements into a structure from the Materials Project or the Crystallography Open Database and relaxing it with the learned potential PET-OMat"}, "ground_state": {"method": "r²SCAN+rVV10", "program": "dft", "energy_above_hull_meV_per_atom": 25, "magnetic_order": "none"}, "notes_on_the_results": {"notes": ["The second strongest line, at 328 cm⁻¹, is 97% as strong as the strongest, so a small error could make them change places.", "The Born charges, as means over directions and each element's atoms, are 2.65 for Ba, 2.36 for Al, −1.71 for Te and −1.98 for Se. A line's dipole needn't follow from the mean Born charges, since their principal values run from 1.95 to 3.22 for Ba, from 1.57 to 3.35 for Al, from −2.17 to −1.31 for Te and from −2.57 to −1.49 for Se."]}, "run_times": {"this_property": ["r²SCAN+rVV10 finite-difference Γ-point phonons with their ground state (14 atoms, 48 k-points): 79 s on 16 vCPUs (AMD EPYC).", "r²SCAN DFPT permittivity and Born charges with their ground state (14 atoms, 48 k-points, further k-points of its own for the field's response): 22 s on 16 vCPUs (AMD EPYC).", "Together these used 27 vCPU-minutes."]}}